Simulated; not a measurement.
{"formula": "V4Mo3Al", "space_group": "P4/mmm", "property": "Bader charges", "method": {"name": "r²SCAN, with Bader's analysis of the density", "program": "our DFT code", "known_error": "In our tests on over 100 crystals, our DFT code's and VASP's mean charges of an element differed by 0.01 e in the median, and by about 0.3 e at most, in perchlorates, where our DFT code's match a calculation with all the electrons."}, "notes": ["Sites are numbered by element in the order of the structure's list, and are given only where an element's atoms differ by 0.05 e or more.", "A Bader charge is not an oxidation state: in a salt it's usually smaller, and in an alloy it also counts how the atoms share the space.", "Our own script averages the atoms' charges, and gives any maximum of the density on a bond between two like atoms of a non-metal or metalloid to those atoms.", "Electrons between the atoms, as in an electride, count as an atom's unless the density has a maximum there."], "structure": {"cell": {"a": 4.34, "c": 6.083}, "sites": [["V", "4i", 0, 0.5, 0.2413], ["Mo", "1a", 0, 0, 0], ["Mo", "1b", 0, 0, 0.5], ["Mo", "1c", 0.5, 0.5, 0], ["Al", "1d", 0.5, 0.5, 0.5]], "relaxed_in": "r²SCAN", "starting_structure": "a calculated one from the Alexandria database"}, "values": {"mean_charges_e": {"V": 0.59, "Mo": -0.79, "Al": 0.03}, "charges_of_unlike_sites_e": {"Mo1": -0.61, "Mo2": -0.9, "Mo3": -0.87}, "mean_basin_volumes_Å3": {"V": 11.3, "Mo": 18.5, "Al": 13.7}}, "ground_state": {"method": "r²SCAN", "program": "our DFT code", "energy_above_hull_meV_per_atom": 42, "magnetic_order": "none"}, "run_times": {"this_property": ["Our DFT code, r²SCAN single point with Bader charges (8 atoms, 768 k-points): 38 s on 4 vCPUs (AMD EPYC)."]}}